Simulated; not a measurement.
{"formula": "SrLu2O4", "space_group": "Pnma", "property": "infrared spectrum", "method": {"name": "r²SCAN, from the harmonic vibrations at Γ and the Born charges", "program": "dft", "known_error": "In our tests of r²SCAN on 200 measured infrared and Raman lines of 41 crystals, half of the frequencies were within 1.6% and nine in ten within 7%, soft ones worst, but no intensity was compared with a measurement."}, "notes": ["By symmetry, the optical modes are 14Ag + 7B1g + 14B2g + 7B3g, seen in Raman spectra alone; 13B1u + 6B2u + 13B3u, seen in infrared spectra alone; and 7Au, seen in neither.", "Only a few kinds of bond are examined in naming a mode's motion, so it may also stretch others.", "The lines are at their harmonic, transverse frequencies. Stability away from Γ wasn't calculated. Intensities are areas, averaged over directions and for a mole of the formula as it's written. A relative one has the largest as 100, and is null where symmetry forbids the line. Brackets give the direction of the field that is absorbed. Only the main shares of the kinetic energy are given.", "The remaining notes are on the crystal's structure and ground state.", "The gap in r²SCAN is typically 20 to 30% too narrow, by our tests."], "caution": "The crystal's structure or ground state is in some doubt; see the notes after the results.", "structure": {"cell": {"a": 9.965, "b": 3.331, "c": 11.73}, "sites": [["Sr", "4c", 0.2462, 0.25, 0.1508], ["Lu", "4c", 0.0739, 0.25, 0.3883], ["Lu", "4c", 0.0786, 0.25, 0.8912], ["O", "4c", 0.0757, 0.25, 0.5762], ["O", "4c", 0.2902, 0.25, 0.8306], ["O", "4c", 0.3776, 0.25, 0.521], ["O", "4c", 0.4816, 0.25, 0.2832]], "relaxed_in": "r²SCAN", "starting_structure": "a calculated one from the Open Quantum Materials Database"}, "values": {"infrared_active_lines": 32, "strongest_line_cm-1": 264, "its_intensity_km_per_mol": 1794, "total_intensity_km_per_mol": 5205, "highest_polar_longitudinal_frequency_cm-1": 624, "lines": [{"frequency_cm-1": 58, "symmetry": "Au", "relative_intensity": null, "raman_active": false, "kinetic_energy": "Lu 87%"}, {"frequency_cm-1": 67, "symmetry": "Ag", "relative_intensity": null, "raman_active": true, "kinetic_energy": "Lu 81%"}, {"frequency_cm-1": 69, "symmetry": "B3u (∥ a)", "relative_intensity": 0, "raman_active": false, "kinetic_energy": "Lu 81%, O 15%"}, {"frequency_cm-1": 71, "symmetry": "Au", "relative_intensity": null, "raman_active": false, "kinetic_energy": "Lu 89%"}, {"frequency_cm-1": 75, "symmetry": "B2u (∥ b)", "relative_intensity": 0, "raman_active": false, "kinetic_energy": "Lu 82%"}, {"frequency_cm-1": 75, "symmetry": "B1u (∥ c)", "relative_intensity": 0, "raman_active": false, "kinetic_energy": "Lu 67%, Sr 25%"}, {"frequency_cm-1": 77, "symmetry": "B1g", "relative_intensity": null, "raman_active": true, "kinetic_energy": "Lu 86%"}, {"frequency_cm-1": 83, "symmetry": "B1g", "relative_intensity": null, "raman_active": true, "kinetic_energy": "Sr 50%, Lu 49%"}, {"frequency_cm-1": 83, "symmetry": "B3g", "relative_intensity": null, "raman_active": true, "kinetic_energy": "Lu 96%"}, {"frequency_cm-1": 89, "symmetry": "B3u (∥ a)", "relative_intensity": 0, "raman_active": false, "kinetic_energy": "Lu 66%, Sr 24%"}, {"frequency_cm-1": 94, "symmetry": "B3g", "relative_intensity": null, "raman_active": true, "kinetic_energy": "Sr 97%"}, {"frequency_cm-1": 95, "symmetry": "Au", "relative_intensity": null, "raman_active": false, "kinetic_energy": "Sr 87%"}, {"frequency_cm-1": 95, "symmetry": "B3g", "relative_intensity": null, "raman_active": true, "kinetic_energy": "Lu 96%"}, {"frequency_cm-1": 95, "symmetry": "B2g", "relative_intensity": null, "raman_active": true, "kinetic_energy": "Lu 76%, Sr 22%"}, {"frequency_cm-1": 101, "symmetry": "B2u (∥ b)", "relative_intensity": 0, "raman_active": false, "kinetic_energy": "Sr 65%, Lu 35%"}, {"frequency_cm-1": 102, "symmetry": "B1u (∥ c)", "relative_intensity": 0, "raman_active": false, "kinetic_energy": "Lu 84%"}, {"frequency_cm-1": 107, "symmetry": "B1g", "relative_intensity": null, "raman_active": true, "kinetic_energy": "Lu 59%, Sr 40%"}, {"frequency_cm-1": 111, "symmetry": "B2g", "relative_intensity": null, "raman_active": true, "kinetic_energy": "Lu 82%"}, {"frequency_cm-1": 111, "symmetry": "Ag", "relative_intensity": null, "raman_active": true, "kinetic_energy": "Sr 65%, Lu 34%"}, {"frequency_cm-1": 126, "symmetry": "Ag", "relative_intensity": null, "raman_active": true, "kinetic_energy": "Lu 51%, Sr 47%"}, {"frequency_cm-1": 127, "symmetry": "B1u (∥ c)", "relative_intensity": 1, "raman_active": false, "kinetic_energy": "Lu 85%"}, {"frequency_cm-1": 135, "symmetry": "B3u (∥ a)", "relative_intensity": 0, "raman_active": false, "kinetic_energy": "Lu 63%, Sr 28%"}, {"frequency_cm-1": 147, "symmetry": "B2g", "relative_intensity": null, "raman_active": true, "kinetic_energy": "Sr 53%, Lu 29%, O 18%"}, {"frequency_cm-1": 152, "symmetry": "Ag", "relative_intensity": null, "raman_active": true, "kinetic_energy": "Lu 89%"}, {"frequency_cm-1": 159, "symmetry": "B3u (∥ a)", "relative_intensity": 10, "raman_active": false, "kinetic_energy": "Sr 55%, Lu 24%, O 20%"}, {"frequency_cm-1": 167, "symmetry": "B2g", "relative_intensity": null, "raman_active": true, "kinetic_energy": "Lu 77%, O 15%"}, {"frequency_cm-1": 170, "symmetry": "B1u (∥ c)", "relative_intensity": 5, "raman_active": false, "kinetic_energy": "Sr 79%, Lu 17%"}, {"frequency_cm-1": 171, "symmetry": "Ag", "relative_intensity": null, "raman_active": true, "kinetic_energy": "Lu 50%, O 27%, Sr 22%"}, {"frequency_cm-1": 187, "symmetry": "B2g", "relative_intensity": null, "raman_active": true, "kinetic_energy": "Sr 74%, Lu 22%"}, {"frequency_cm-1": 188, "symmetry": "B3u (∥ a)", "relative_intensity": 0, "raman_active": false, "kinetic_energy": "Sr 53%, Lu 39%"}, {"frequency_cm-1": 190, "symmetry": "B2g", "relative_intensity": null, "raman_active": true, "kinetic_energy": "Lu 84%"}, {"frequency_cm-1": 196, "symmetry": "B1u (∥ c)", "relative_intensity": 0, "raman_active": false, "kinetic_energy": "Sr 61%, Lu 30%"}, {"frequency_cm-1": 198, "symmetry": "Ag", "relative_intensity": null, "raman_active": true, "kinetic_energy": "Lu 45%, Sr 32%, O 24%"}, {"frequency_cm-1": 215, "symmetry": "B2g", "relative_intensity": null, "raman_active": true, "kinetic_energy": "O 75%"}, {"frequency_cm-1": 224, "symmetry": "B1u (∥ c)", "relative_intensity": 0, "raman_active": false, "kinetic_energy": "O 94%"}, {"frequency_cm-1": 235, "symmetry": "B3u (∥ a)", "relative_intensity": 12, "raman_active": false, "kinetic_energy": "O 66%, Lu 21%"}, {"frequency_cm-1": 246, "symmetry": "Ag", "relative_intensity": null, "raman_active": true, "kinetic_energy": "O 58%, Lu 27%"}, {"frequency_cm-1": 264, "symmetry": "B2u (∥ b)", "relative_intensity": 100, "raman_active": false, "kinetic_energy": "O 88%", "motion": "stretches Lu–O"}, {"frequency_cm-1": 276, "symmetry": "Au", "relative_intensity": null, "raman_active": false, "kinetic_energy": "O 94%", "motion": "stretches Lu–O"}, {"frequency_cm-1": 278, "symmetry": "B3u (∥ a)", "relative_intensity": 5, "raman_active": false, "kinetic_energy": "O 89%"}, {"frequency_cm-1": 278, "symmetry": "B1u (∥ c)", "relative_intensity": 70, "raman_active": false, "kinetic_energy": "O 82%, Lu 18%", "motion": "stretches Lu–O"}, {"frequency_cm-1": 286, "symmetry": "Au", "relative_intensity": null, "raman_active": false, "kinetic_energy": "O 94%", "motion": "stretches Lu–O"}, {"frequency_cm-1": 296, "symmetry": "B2u (∥ b)", "relative_intensity": 0, "raman_active": false, "kinetic_energy": "O 98%", "motion": "stretches Lu–O"}, {"frequency_cm-1": 298, "symmetry": "B3u (∥ a)", "relative_intensity": 50, "raman_active": false, "kinetic_energy": "O 91%", "motion": "stretches Lu–O"}, {"frequency_cm-1": 299, "symmetry": "B1u (∥ c)", "relative_intensity": 2, "raman_active": false, "kinetic_energy": "O 90%", "motion": "stretches Lu–O"}, {"frequency_cm-1": 301, "symmetry": "Ag", "relative_intensity": null, "raman_active": true, "kinetic_energy": "O 79%, Lu 17%"}, {"frequency_cm-1": 302, "symmetry": "B1g", "relative_intensity": null, "raman_active": true, "kinetic_energy": "O 96%", "motion": "stretches Lu–O"}, {"frequency_cm-1": 311, "symmetry": "B3g", "relative_intensity": null, "raman_active": true, "kinetic_energy": "O 98%", "motion": "stretches Lu–O"}, {"frequency_cm-1": 338, "symmetry": "B3g", "relative_intensity": null, "raman_active": true, "kinetic_energy": "O 98%", "motion": "stretches Lu–O"}, {"frequency_cm-1": 338, "symmetry": "B2g", "relative_intensity": null, "raman_active": true, "kinetic_energy": "O 96%", "motion": "stretches Lu–O"}, {"frequency_cm-1": 342, "symmetry": "B1g", "relative_intensity": null, "raman_active": true, "kinetic_energy": "O 99%", "motion": "stretches Lu–O"}, {"frequency_cm-1": 350, "symmetry": "Ag", "relative_intensity": null, "raman_active": true, "kinetic_energy": "O 99%", "motion": "stretches Lu–O"}, {"frequency_cm-1": 356, "symmetry": "Au", "relative_intensity": null, "raman_active": false, "kinetic_energy": "O 99%", "motion": "stretches Lu–O"}, {"frequency_cm-1": 358, "symmetry": "B2u (∥ b)", "relative_intensity": 0, "raman_active": false, "kinetic_energy": "O 100%", "motion": "stretches Lu–O"}, {"frequency_cm-1": 360, "symmetry": "B3u (∥ a)", "relative_intensity": 0, "raman_active": false, "kinetic_energy": "O 94%", "motion": "stretches Lu–O"}, {"frequency_cm-1": 361, "symmetry": "B2g", "relative_intensity": null, "raman_active": true, "kinetic_energy": "O 97%", "motion": "stretches Lu–O"}, {"frequency_cm-1": 383, "symmetry": "B3g", "relative_intensity": null, "raman_active": true, "kinetic_energy": "O 100%", "motion": "stretches Lu–O"}, {"frequency_cm-1": 385, "symmetry": "B1g", "relative_intensity": null, "raman_active": true, "kinetic_energy": "O 100%", "motion": "stretches Lu–O"}, {"frequency_cm-1": 386, "symmetry": "B1u (∥ c)", "relative_intensity": 0, "raman_active": false, "kinetic_energy": "O 95%", "motion": "stretches Lu–O"}, {"frequency_cm-1": 392, "symmetry": "Ag", "relative_intensity": null, "raman_active": true, "kinetic_energy": "O 98%", "motion": "stretches Lu–O"}, {"frequency_cm-1": 400, "symmetry": "B2g", "relative_intensity": null, "raman_active": true, "kinetic_energy": "O 96%"}, {"frequency_cm-1": 415, "symmetry": "B1u (∥ c)", "relative_intensity": 15, "raman_active": false, "kinetic_energy": "O 99%", "motion": "stretches Lu–O"}, {"frequency_cm-1": 421, "symmetry": "B3g", "relative_intensity": null, "raman_active": true, "kinetic_energy": "O 98%", "motion": "stretches Lu–O"}, {"frequency_cm-1": 422, "symmetry": "B1g", "relative_intensity": null, "raman_active": true, "kinetic_energy": "O 98%", "motion": "stretches Lu–O"}, {"frequency_cm-1": 424, "symmetry": "Au", "relative_intensity": null, "raman_active": false, "kinetic_energy": "O 98%", "motion": "stretches Lu–O"}, {"frequency_cm-1": 424, "symmetry": "B2u (∥ b)", "relative_intensity": 4, "raman_active": false, "kinetic_energy": "O 98%", "motion": "stretches Lu–O"}, {"frequency_cm-1": 434, "symmetry": "Ag", "relative_intensity": null, "raman_active": true, "kinetic_energy": "O 98%", "motion": "stretches Lu–O"}, {"frequency_cm-1": 453, "symmetry": "Ag", "relative_intensity": null, "raman_active": true, "kinetic_energy": "O 99%", "motion": "stretches Lu–O"}, {"frequency_cm-1": 453, "symmetry": "B3u (∥ a)", "relative_intensity": 9, "raman_active": false, "kinetic_energy": "O 98%", "motion": "stretches Lu–O"}, {"frequency_cm-1": 454, "symmetry": "B2g", "relative_intensity": null, "raman_active": true, "kinetic_energy": "O 99%", "motion": "stretches Lu–O"}, {"frequency_cm-1": 484, "symmetry": "B3u (∥ a)", "relative_intensity": 1, "raman_active": false, "kinetic_energy": "O 96%", "motion": "stretches Lu–O"}, {"frequency_cm-1": 485, "symmetry": "B1u (∥ c)", "relative_intensity": 0, "raman_active": false, "kinetic_energy": "O 94%"}, {"frequency_cm-1": 498, "symmetry": "B2g", "relative_intensity": null, "raman_active": true, "kinetic_energy": "O 97%", "motion": "stretches Lu–O"}, {"frequency_cm-1": 504, "symmetry": "Ag", "relative_intensity": null, "raman_active": true, "kinetic_energy": "O 100%", "motion": "stretches Lu–O"}, {"frequency_cm-1": 551, "symmetry": "B3u (∥ a)", "relative_intensity": 0, "raman_active": false, "kinetic_energy": "O 93%", "motion": "stretches Lu–O"}, {"frequency_cm-1": 558, "symmetry": "B1u (∥ c)", "relative_intensity": 0, "raman_active": false, "kinetic_energy": "O 98%", "motion": "stretches Lu–O"}, {"frequency_cm-1": 568, "symmetry": "B2g", "relative_intensity": null, "raman_active": true, "kinetic_energy": "O 96%", "motion": "stretches Lu–O"}, {"frequency_cm-1": 602, "symmetry": "B3u (∥ a)", "relative_intensity": 0, "raman_active": false, "kinetic_energy": "O 100%", "motion": "stretches Lu–O"}, {"frequency_cm-1": 606, "symmetry": "B1u (∥ c)", "relative_intensity": 2, "raman_active": false, "kinetic_energy": "O 98%", "motion": "stretches Lu–O"}, {"frequency_cm-1": 614, "symmetry": "Ag", "relative_intensity": null, "raman_active": true, "kinetic_energy": "O 98%", "motion": "stretches Lu–O"}, {"frequency_cm-1": 621, "symmetry": "B2g", "relative_intensity": null, "raman_active": true, "kinetic_energy": "O 96%", "motion": "stretches Lu–O"}]}, "ground_state": {"method": "r²SCAN", "program": "dft", "energy_above_hull_meV_per_atom": 0, "magnetic_order": "none"}, "notes_on_the_results": {"notes": ["The Born charges, as means over directions and each element's atoms, are 2.51 for Sr, 3.68 for Lu and −2.47 for O. A line's dipole needn't follow from the mean Born charges, since their principal values run from −3.14 to −1.77 for O.", "The remaining notes are on the crystal's structure and ground state.", "Learned potentials relaxed some other structures of this formula and put them higher, and DFT didn't calculate them, so one may still be lower."]}, "run_times": {"this_property": ["r²SCAN DFPT Γ-point phonons, permittivity and Born charges with their ground state (28 atoms, 24 k-points, further k-points of its own for the field's response): 2.2 min on 16 vCPUs (AMD EPYC)."]}}